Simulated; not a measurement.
{"formula": "In3AlN4", "space_group": "Cm", "property": "lattice thermal conductivity", "of": {"temperature_K": 300}, "method": {"name": "the phonons' Boltzmann equation with three-phonon, four-phonon and isotope scattering, and wave-like tunnelling between branches, on forces from r²SCAN", "program": "The DFT code, phono3py 4.13 and FourPhonon 1.3, with our own scripts for the force constants", "known_error": "In our test of r²SCAN near 300 K on 44 crystals that are bonded in three dimensions, it lay typically 13% above single crystals' measured values and 50% above polycrystals', and one in ten was off by a factor of 2."}, "notes": ["The conductivity is the ordered model's. Scattering by disorder is left out, so the disordered alloy's may be several times lower, above all where it mixes unlike masses.", "The conductivity is a mean over directions, for the perfect lattice as it is at 0 K, whether or not that survives to this temperature.", "The force constants were fitted to the forces in 178 randomly displaced supercells, with Born charges found by perturbation theory with r²SCAN.", "The strongest bonds set the cubic forces' share, which says little of a loosely held atom.", "The carriers' medians are weighted by the heat that each mode carries, and that of the free path needn't be the product of the other two. These medians follow whichever modes still carry the heat, so more scattering can raise them.", "Branches are counted from the lowest at each wavevector.", "The phonons' mesh has 1,350 wavevectors, and a listed mode's share of the heat is that of all its equivalent wavevectors together. The modes nearest Γ also stand for the longer waves that the mesh misses, so their shares, and those of the lowest frequencies, depend on the mesh.", "The grains' walls are taken to scatter every phonon.", "Wavevectors q are in the reciprocal axes of the conventional cell."], "structure": {"cell": {"a": 12.596, "b": 3.421, "c": 5.952, "beta": 117.86}, "sites": [["In", "2a", 0, 0, 0], ["In", "2a", 0.2424, 0, 0.9055], ["In", "2a", 0.4867, 0, 0.4897], ["Al", "2a", 0.7442, 0, 0.4169], ["N", "2a", 0.1964, 0, 0.2227], ["N", "2a", 0.4326, 0, 0.0973], ["N", "2a", 0.6818, 0, 0.6555], ["N", "2a", 0.9157, 0, 0.5901]], "relaxed_in": "r²SCAN", "starting_structure": "an ordered model of a disordered alloy, made by putting other elements into a structure from the Materials Project or the Crystallography Open Database and relaxing it with the learned potential PET-OMat"}, "values": {"conductivity_W_per_m_K": 59, "conductivity_by_axis_W_per_m_K": {"a": 53, "b": 68, "c": 56}, "isotopically_pure_conductivity_W_per_m_K": 59, "conductivity_in_100_nm_grains_W_per_m_K": 19, "lattice_thermal_diffusivity_mm2_per_s": 27, "isochoric_heat_capacity_MJ_per_m3_K": 2.17, "heat_carriers": {"median_free_path_nm": 280, "median_speed_km_per_s": 2.9, "median_lifetime_ps": 92, "percent_of_heat_capacity_that_carries_half_the_heat": 1.6}, "frequency_below_which_heat_is_carried_cm-1": {"50%": 75, "90%": 140}, "percent_of_heat_by_frequency_cm-1": {"0 to 40": 13, "40 to 60": 24, "60 to 80": 19, "80 to 100": 15, "100 to 120": 11, "120 to 140": 8, "140 to 160": 4, "160 to 180": 1, "over 180": 4}, "percent_of_heat_by_branch": {"1": 23, "2": 27, "3": 25, "4": 6, "5": 4, "6": 6, "7 to 24": 10}, "modes_that_carry_the_most_heat": [{"branch": 3, "at": "q = (0, 0, 1/9)", "equivalent_wavevectors": 2, "frequency_cm-1": 44, "speed_km_per_s": 6.1, "lifetime_ps": 340, "percent_of_heat": 2.2}, {"branch": 3, "at": "q = (1/5, 1/15, −1/9)", "equivalent_wavevectors": 4, "frequency_cm-1": 57, "speed_km_per_s": 5.8, "lifetime_ps": 190, "percent_of_heat": 1.9}, {"branch": 3, "at": "q = (1/5, 1/15, 0)", "equivalent_wavevectors": 4, "frequency_cm-1": 54, "speed_km_per_s": 5.9, "lifetime_ps": 190, "percent_of_heat": 1.9}, {"branch": 3, "at": "q = (0, 1/15, 0)", "equivalent_wavevectors": 2, "frequency_cm-1": 41, "speed_km_per_s": 6.1, "lifetime_ps": 260, "percent_of_heat": 1.7}, {"branch": 3, "at": "q = (1/5, 0, −1/9)", "equivalent_wavevectors": 2, "frequency_cm-1": 42, "speed_km_per_s": 6.1, "lifetime_ps": 250, "percent_of_heat": 1.6}, {"branch": 3, "at": "q = (0, 1/15, 1/9)", "equivalent_wavevectors": 4, "frequency_cm-1": 59, "speed_km_per_s": 5.8, "lifetime_ps": 160, "percent_of_heat": 1.6}, {"branch": 3, "at": "q = (1/5, 0, 0)", "equivalent_wavevectors": 2, "frequency_cm-1": 41, "speed_km_per_s": 6.7, "lifetime_ps": 220, "percent_of_heat": 1.5}, {"branch": 2, "at": "q = (1/5, 0, −1/9)", "equivalent_wavevectors": 2, "frequency_cm-1": 23, "speed_km_per_s": 3.3, "lifetime_ps": 630, "percent_of_heat": 1.2}], "heat_capacity_weighted_anharmonic_linewidth_percent_of_frequency": 0.38, "cubic_forces_at_classical_thermal_displacements_percent_of_harmonic": 16, "four_phonon_percent_of_heat_carrying_phonons_scattering": 6, "tunnelling_percent_of_conductivity": 0}, "ground_state": {"method": "r²SCAN", "program": "dft", "energy_above_hull_meV_per_atom": 69, "magnetic_order": "none"}, "notes_on_the_results": {"notes": ["The conductivity would be 6% higher without four-phonon scattering, and 2% lower in the relaxation-time approximation.", "Our own correction for the longest sound waves, which phono3py's mesh samples poorly, gives 11% of the conductivity.", "A separate calculation of its harmonic spectrum, by frozen waves, found no imaginary mode at its own wavevectors.", "The remaining notes are on the crystal's structure and ground state.", "At its size, the gap in r²SCAN is typically 20 to 40% too narrow, by our tests, and can be under half the real one."]}, "run_times": {"this_property": ["Drawing of randomly displaced supercells: 2 s on 4 vCPUs (AMD EPYC).", "r²SCAN single point, 152 runs: from 8 s (24 atoms, 18 k-points) to 23 s (40 atoms, 12 k-points) on 4 vCPUs, summing to 37 min.", "r²SCAN single point, 30 runs: from 6 s (40 atoms, 15 k-points) to 15 s (40 atoms, 32 k-points) on 16 vCPUs (AMD EPYC), summing to 4.2 min.", "r²SCAN DFPT permittivity and Born charges with their ground state (8 atoms, 384 k-points, 384-point k-mesh for the density and further k-points of its own for the field's response): 72 s on 16 vCPUs (AMD EPYC).", "phono3py and FourPhonon, phonon Boltzmann transport with three-phonon scattering and randomly sampled four-phonon processes, after a fit of force constants to given forces (8 atoms, 1,350 three-phonon q-points): 5.3 min on 16 vCPUs (Intel Xeon).", "Together these used 5.3 vCPU-hours."]}}